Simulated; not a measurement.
{"material": "amorphous SiO₂/largely crystalline HfO₂ with an oxide layer of 75% Ta and 25% Zr", "family": "dipole layers between amorphous silica and largely crystalline hafnia", "design": {"dopant": "Zr", "codopant": "Ta", "share": 75}, "added_cations_1e14_per_cm2": {"Ta": 5.44, "Zr": 1.81}, "method": "Learned potentials made this structure. NEP89 quenched the two films, and PET-MAD relaxed them, and then, with every mass set to 25 u, melted the middle of the stack at 5000 K, held it at 3200 K for 4.5 ps, cooled it to 1400 K in 9 ps and then to 100 K, and relaxed it. r²SCAN at 500 eV (PAW, Γ point, dipole correction) then relaxed it for up to 12 steps, towards 0.12 eV/Å. Atoms tagged 0 stayed where the potentials put them, and those tagged 2 moved as one body. The undoped stacks' and crystalline oxides' values were calculated beforehand in the DFT code, with the same PAW files. A threshold shift is the vacuum step of a blank, which is the same stack with a layer of HfO₂, less this stack's.", "check_against_measurements": "This method missed its check: for six elements, differences between mean shifts were 0.32 V off, where 0.25 was allowed and predicting no change gives 0.44. That supports a large change's direction, and not its size. The other quantities are unchecked. No measured shift was compared for Zr.", "limits": "There is no silicon channel, gate metal or fixed charge, and the layer was put at the interface by hand. The potentials have no explicit long-range electrostatics. PET-MAD's energies favour large dipoles more than r²SCAN's do, so it probably exaggerates differences between layers. The slab's free faces can set its gap. The melt's height is fixed by an assumed volume for each oxide, which the added thickness mostly repeats.", "note": "This is one small glass. Its step scatters from glass to glass by 0.6 to 1.2 V, depending on the layer, so only the mean of many is a prediction. A state's shares are as the DFT code divides it among the atoms, and another division would give other shares.", "zero_of_the_shifts": "The blank only adds HfO₂ to HfO₂, which should shift nothing, yet its vacuum step lies 0.26 ± 0.05 V from that of the stack with no layer, for an unknown cause. So the zero of these shifts is unsure by about that much, and those from the blank were mostly more negative than the measured ones. This layer's mean shift is negative from the blank and positive from the stack with no layer, so the calculation doesn't show which way it moves a threshold.", "threshold_shift_of_all_cells_V": {"mean": -0.092, "standard_error": 0.071, "cells": 126, "mean_from_the_stack_with_no_layer": 0.18}, "r2SCAN": {"vacuum_step_hafnia_less_silica_eV": -1.548, "slab_gap_eV": 3.069, "highest_filled_state_shares": {"O": 0.95, "Si": 0.03, "Hf": 0.02, "Zr": 0.0, "Ta": 0.0}, "lowest_empty_state_shares": {"O": 0.36, "Si": 0.02, "Hf": 0.04, "Zr": 0.01, "Ta": 0.58}, "threshold_shift_V": 0.055, "largest_force_left_eV_per_angstrom": 0.06, "dopants": {"Ta": {"effective_coordination_number": 5.06, "oxygen_bond_angstrom": 1.94, "share_of_its_oxygens_on_Si": 0.26, "share_of_its_oxygens_on_Hf": 0.67}, "Zr": {"effective_coordination_number": 4.38, "oxygen_bond_angstrom": 2.013, "share_of_its_oxygens_on_Si": 0.44, "share_of_its_oxygens_on_Hf": 0.67}}, "Si_O_Si_bridges": 40, "oxygens_on_one_Si": 16, "O_O_bonds": 0}, "HSE06_on_that_structure": {"vacuum_step_hafnia_less_silica_eV": -1.679, "slab_gap_eV": 4.182}, "structure_from_the_learned_potentials": {"cell_angstrom": [10.5, 10.5, 30.0], "elements": "O Si Si O O Si Si O O Si O O Si O O O O O Si O O O O O O O O O Si O O Si O O O Si Si O O O Si O O O Si O O Si O O Si Si Si O Si O O O O Si O O Si Si Si O Si Si O O O O Hf Hf O Hf Hf O O O Hf Hf O O O O O O O O O O Hf O O O Hf Hf Hf O O O O O O Hf O Hf O O O O O O O O O Hf Hf Hf O O O Hf O O O Hf O O Hf Hf Hf O O Hf O O Hf O O Hf O Hf Zr Ta O O O O O O Zr O O O O O Ta Ta O O Ta O O O Ta O O Ta O", "tags": "100010111110100100110000101010101110111100001000010111000110101000100110121112112212122212122221121221112221121211222221211111121211212222111122111111111111111111111111111", "positions_angstrom": [[0.484, 1.571, 11.995], [2.773, 7.508, 6.217], [5.548, 6.995, 7.021], [3.584, 1.217, 7.962], [6.148, 8.303, 13.895], [3.217, 6.475, 8.727], [0.015, 4.1, 10.197], [5.863, 3.467, 13.112], [4.87, 10.269, 10.037], [4.517, 7.983, 14.066], [10.385, 0.248, 9.886], [2.497, 7.604, 7.816], [3.822, 0.348, 15.082], [8.548, 8.969, 6.059], [0.393, 4.509, 6.796], [10.48, 9.257, 12.691], [6.854, 7.806, 7.533], [10.115, 5.268, 9.159], [3.91, 1.024, 9.542], [3.926, 7.774, 12.576], [9.142, 8.653, 8.629], [6.147, 5.694, 6.259], [2.276, 0.732, 5.83], [8.913, 0.657, 7.596], [0.667, 2.735, 9.522], [10.33, 0.14, 5.452], [1.099, 3.229, 14.13], [8.212, 4.478, 7.503], [1.344, 2.055, 15.168], [4.796, 1.503, 5.68], [7.473, 2.547, 9.442], [2.027, 4.667, 6.749], [3.058, 6.718, 10.284], [1.771, 2.514, 16.619], [2.473, 0.923, 10.297], [0.05, 9.358, 9.05], [5.992, 3.256, 9.532], [7.468, 2.345, 15.367], [6.735, 8.681, 11.344], [1.478, 7.014, 12.309], [6.69, 4.342, 6.96], [7.545, 0.778, 5.336], [4.416, 7.71, 6.065], [2.776, 3.269, 6.34], [6.322, 10.212, 10.818], [5.593, 3.934, 8.102], [2.401, 5.958, 5.781], [9.656, 5.201, 7.611], [9.346, 6.672, 7.0], [2.385, 0.936, 14.534], [8.824, 0.057, 6.064], [5.454, 4.704, 12.128], [0.261, 7.956, 11.736], [0.652, 8.348, 10.194], [1.202, 10.078, 6.157], [2.55, 5.073, 8.238], [4.798, 6.534, 8.381], [0.997, 4.513, 11.423], [5.957, 4.433, 10.63], [6.364, 1.635, 6.093], [4.772, 2.311, 10.006], [6.475, 1.238, 7.675], [0.915, 1.39, 10.415], [3.366, 1.736, 6.446], [7.773, 1.135, 8.658], [0.888, 9.844, 7.747], [3.022, 6.603, 11.879], [8.456, 7.984, 7.325], [6.737, 3.186, 5.848], [3.912, 5.235, 12.254], [7.513, 10.491, 9.757], [1.851, 8.677, 5.564], [4.834, 2.623, 20.683], [4.572, 2.136, 24.238], [3.019, 2.084, 21.184], [8.564, 2.861, 20.657], [1.212, 8.168, 20.608], [2.82, 0.988, 24.663], [1.117, 4.248, 18.882], [7.935, 10.409, 14.218], [2.818, 10.054, 23.135], [6.324, 10.052, 23.133], [2.777, 4.799, 21.089], [4.571, 3.389, 22.657], [4.312, 6.636, 14.929], [6.323, 8.679, 24.603], [9.821, 8.678, 24.615], [8.082, 8.641, 22.652], [0.868, 9.118, 18.71], [2.819, 6.24, 24.664], [8.638, 2.09, 13.051], [4.571, 0.664, 22.848], [9.819, 4.798, 23.139], [8.071, 5.917, 22.844], [6.322, 0.987, 24.662], [6.079, 9.976, 20.999], [9.901, 5.036, 18.682], [4.571, 7.387, 24.235], [8.941, 5.582, 15.58], [1.063, 8.641, 22.652], [8.073, 3.391, 22.655], [10.421, 6.91, 19.696], [5.708, 7.194, 20.285], [7.239, 1.03, 17.692], [1.07, 0.668, 22.846], [2.818, 4.8, 23.142], [4.57, 5.914, 22.849], [1.542, 3.202, 20.562], [8.578, 3.351, 18.736], [6.322, 3.429, 24.61], [4.074, 3.719, 19.146], [8.073, 0.668, 22.843], [10.262, 9.768, 20.853], [10.285, 1.879, 20.621], [1.07, 3.389, 22.659], [2.817, 8.68, 24.603], [6.321, 6.239, 24.662], [8.073, 2.134, 24.237], [6.321, 4.801, 23.139], [4.356, 5.576, 20.032], [4.572, 8.639, 22.652], [10.044, 6.554, 17.062], [9.332, 5.089, 13.784], [8.776, 2.164, 16.882], [5.871, 4.501, 20.919], [7.749, 9.071, 18.919], [1.882, 1.59, 19.044], [8.072, 7.387, 24.235], [9.72, 4.513, 20.865], [9.817, 3.426, 24.613], [9.546, 8.128, 18.248], [3.451, 2.288, 17.638], [1.068, 7.388, 24.236], [4.746, 1.228, 19.094], [9.818, 6.235, 24.664], [9.821, 10.049, 23.137], [9.821, 0.984, 24.664], [1.068, 5.915, 22.848], [4.407, 8.833, 20.574], [5.152, 1.005, 14.396], [5.189, 9.213, 18.709], [10.198, 3.686, 12.755], [2.821, 3.429, 24.614], [1.07, 2.134, 24.241], [5.133, 5.344, 16.196], [7.511, 7.46, 12.53], [6.503, 5.944, 12.509], [4.378, 3.598, 16.421], [9.788, 0.799, 18.079], [3.055, 7.278, 20.195], [9.073, 9.048, 16.457], [6.436, 8.165, 16.616], [9.876, 0.536, 13.395], [2.66, 9.734, 20.957], [9.196, 3.709, 11.02], [9.575, 4.03, 16.643], [8.018, 6.544, 18.549], [6.422, 0.738, 12.053], [6.725, 1.834, 13.684], [7.632, 8.902, 15.342], [7.033, 5.331, 15.817], [3.906, 0.644, 16.65], [6.402, 0.271, 19.16], [10.332, 1.275, 15.277], [9.229, 7.259, 11.754], [6.826, 1.812, 20.405], [0.47, 0.433, 19.399], [8.438, 7.502, 14.345], [3.85, 9.254, 14.778], [6.458, 7.584, 18.525], [5.061, 6.156, 18.073]]}, "structure_after_r2SCAN": {"cell_angstrom": [10.5, 10.5, 30.0], "elements": "O Si Si O O Si Si O O Si O O Si O O O O O Si O O O O O O O O O Si O O Si O O O Si Si O O O Si O O O Si O O Si O O Si Si Si O Si O O O O Si O O Si Si Si O Si Si O O O O Hf Hf O Hf Hf O O O Hf Hf O O O O O O O O O O Hf O O O Hf Hf Hf O O O O O O Hf O Hf O O O O O O O O O Hf Hf Hf O O O Hf O O O Hf O O Hf Hf Hf O O Hf O O Hf O O Hf O Hf Zr Ta O O O O O O Zr O O O O O Ta Ta O O Ta O O O Ta O O Ta O", "tags": "100010111110100100110000101010101110111100001000010111000110101000100110121112112212122212122221121221112221121211222221211111121211212222111122111111111111111111111111111", "positions_angstrom": [[0.49, 1.611, 12.011], [2.773, 7.508, 6.217], [5.548, 6.995, 7.021], [3.584, 1.217, 7.962], [6.164, 8.369, 13.937], [3.217, 6.475, 8.727], [-0.015, 4.123, 10.227], [5.909, 3.539, 13.141], [4.87, 10.317, 10.086], [4.531, 8.068, 14.092], [10.392, 0.25, 9.893], [2.497, 7.604, 7.816], [3.868, 0.443, 15.124], [8.548, 8.969, 6.059], [0.393, 4.509, 6.796], [10.526, 9.321, 12.703], [6.854, 7.806, 7.533], [10.115, 5.268, 9.159], [3.906, 1.057, 9.551], [3.947, 7.841, 12.596], [9.142, 8.653, 8.629], [6.147, 5.694, 6.259], [2.276, 0.732, 5.83], [8.913, 0.657, 7.596], [0.608, 2.749, 9.552], [10.33, 0.14, 5.452], [1.105, 3.301, 14.168], [8.212, 4.478, 7.503], [1.381, 2.138, 15.212], [4.796, 1.503, 5.68], [7.481, 2.553, 9.44], [2.027, 4.667, 6.749], [3.081, 6.741, 10.289], [1.826, 2.616, 16.655], [2.467, 0.967, 10.3], [0.05, 9.358, 9.05], [6.002, 3.277, 9.54], [7.519, 2.402, 15.408], [6.749, 8.758, 11.408], [1.51, 7.067, 12.323], [6.69, 4.342, 6.96], [7.545, 0.778, 5.336], [4.416, 7.71, 6.065], [2.776, 3.269, 6.34], [6.331, 10.273, 10.85], [5.593, 3.934, 8.102], [2.401, 5.958, 5.781], [9.656, 5.201, 7.611], [9.346, 6.672, 7.0], [2.443, 1.043, 14.578], [8.824, 0.057, 6.064], [5.498, 4.762, 12.138], [0.288, 8.01, 11.756], [0.662, 8.362, 10.201], [1.202, 10.078, 6.157], [2.55, 5.073, 8.238], [4.798, 6.534, 8.381], [0.988, 4.553, 11.433], [5.981, 4.454, 10.641], [6.364, 1.635, 6.093], [4.767, 2.348, 10.005], [6.475, 1.238, 7.675], [0.901, 1.407, 10.432], [3.366, 1.736, 6.446], [7.773, 1.135, 8.658], [0.888, 9.844, 7.747], [3.058, 6.663, 11.889], [8.456, 7.984, 7.325], [6.737, 3.186, 5.848], [3.958, 5.3, 12.274], [7.509, 10.5, 9.759], [1.851, 8.677, 5.564], [4.83, 2.75, 20.768], [4.585, 2.272, 24.315], [3.016, 2.223, 21.282], [8.57, 3.016, 20.726], [1.219, 8.303, 20.682], [2.834, 1.124, 24.74], [1.12, 4.399, 18.95], [7.954, 10.487, 14.227], [2.831, 10.19, 23.212], [6.337, 10.188, 23.21], [2.803, 4.922, 21.166], [4.584, 3.525, 22.734], [4.318, 6.731, 14.968], [6.336, 8.815, 24.68], [9.834, 8.814, 24.692], [8.095, 8.777, 22.729], [0.88, 9.254, 18.793], [2.832, 6.376, 24.741], [8.693, 2.168, 13.11], [4.584, 0.801, 22.925], [9.832, 4.934, 23.216], [8.084, 6.053, 22.921], [6.335, 1.123, 24.738], [6.082, 10.111, 21.083], [9.912, 5.192, 18.758], [4.584, 7.523, 24.312], [8.987, 5.709, 15.632], [1.076, 8.777, 22.729], [8.086, 3.527, 22.732], [10.426, 7.06, 19.77], [5.708, 7.32, 20.344], [7.265, 1.224, 17.822], [1.083, 0.804, 22.923], [2.831, 4.936, 23.219], [4.583, 6.05, 22.926], [1.555, 3.344, 20.629], [8.587, 3.507, 18.813], [6.336, 3.565, 24.687], [4.063, 3.832, 19.221], [8.086, 0.804, 22.92], [10.277, 9.906, 20.928], [10.281, 2.015, 20.683], [1.083, 3.526, 22.736], [2.83, 8.816, 24.68], [6.334, 6.375, 24.739], [8.086, 2.271, 24.314], [6.334, 4.937, 23.216], [4.366, 5.701, 20.087], [4.585, 8.775, 22.729], [10.04, 6.709, 17.137], [9.385, 5.189, 13.843], [8.789, 2.302, 16.958], [5.869, 4.628, 20.986], [7.746, 9.233, 18.972], [1.905, 1.742, 19.112], [8.086, 7.523, 24.312], [9.734, 4.653, 20.947], [9.83, 3.563, 24.69], [9.549, 8.287, 18.31], [3.494, 2.4, 17.693], [1.081, 7.524, 24.313], [4.746, 1.346, 19.184], [9.831, 6.371, 24.741], [9.834, 10.185, 23.214], [9.834, 1.12, 24.741], [1.082, 6.051, 22.925], [4.416, 8.955, 20.65], [5.201, 1.08, 14.425], [5.203, 9.346, 18.79], [10.209, 3.766, 12.798], [2.834, 3.566, 24.691], [1.083, 2.27, 24.318], [5.169, 5.46, 16.242], [7.534, 7.531, 12.579], [6.538, 6.005, 12.522], [4.436, 3.71, 16.491], [9.843, 0.938, 18.12], [3.061, 7.403, 20.277], [9.061, 9.181, 16.509], [6.423, 8.282, 16.665], [9.918, 0.593, 13.446], [2.674, 9.866, 21.029], [9.166, 3.784, 11.073], [9.591, 4.163, 16.711], [8.03, 6.719, 18.633], [6.47, 0.832, 12.057], [6.775, 1.901, 13.71], [7.626, 9.006, 15.387], [7.077, 5.447, 15.893], [3.97, 0.758, 16.692], [6.418, 0.41, 19.256], [10.388, 1.338, 15.323], [9.255, 7.324, 11.808], [6.842, 1.945, 20.498], [0.497, 0.577, 19.472], [8.456, 7.605, 14.407], [3.869, 9.352, 14.794], [6.451, 7.721, 18.581], [5.092, 6.267, 18.124]]}, "run_times": ["melt and quench of 2 cells with the learned potential PET-MAD, 64 runs (171 atoms): 2,105 to 7,622 s each on 4 vCPUs (AMD EPYC, Intel Xeon).", "r²SCAN relaxation, 127 runs (171 atoms): 131 to 678 s each on 16 vCPUs (AMD EPYC, Intel Xeon).", "HSE06 single point, 4 runs (171 atoms): 549 to 724 s each on 16 vCPUs (AMD EPYC)."]}